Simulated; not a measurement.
{"formula": "KYGeSe4", "space_group": "P2_1", "property": "band gap", "method": {"name": "HSE06, without phonons or spin–orbit coupling, but for the values that name the coupling", "program": "dft", "known_error": "In our tests on 150 semiconductors to which it gave 1 to 4 eV, HSE06 missed the measured gap by 0.3 eV on average, and was up to about 1 eV too narrow in ionic ones."}, "notes": ["In our tests on 16 gaps under 4 eV, HSE06 with the coupling was 0.2 eV narrower than measured on average, and it can be 1 eV narrower in an ionic crystal.", "Coordinates of k are in the reciprocal axes of the conventional cell."], "structure": {"cell": {"a": 6.722, "b": 6.97, "c": 8.812, "beta": 107.97}, "sites": [["K", "2a", 0.2528, 0, 0.4404], ["Y", "2a", 0.2679, 0.9933, 0.947], ["Ge", "2a", 0.2799, 0.5285, 0.177], ["Se", "2a", 0.0623, 0.5968, 0.9179], ["Se", "2a", 0.077, 0.5323, 0.3475], ["Se", "2a", 0.4631, 0.2707, 0.7745], ["Se", "2a", 0.492, 0.2534, 0.2092]], "relaxed_in": "r²SCAN+rVV10", "starting_structure": "a calculated one from the Open Quantum Materials Database"}, "values": {"band_gap_eV": 2.59, "gap_type": "direct", "valence_top_at": "Γ", "conduction_bottom_at": "Γ", "least_direct_gap_eV": 2.59, "band_gap_with_spin_orbit_eV": 2.51}, "ground_state": {"method": "r²SCAN+rVV10", "program": "dft", "energy_above_hull_meV_per_atom": 0, "band_gap_eV": 2.05, "magnetic_order": "none"}, "notes_on_the_results": {"notes": ["The conduction bands are as low at the zone-boundary point k = (0.5, 0, 0), to within 0.01 eV.", "The gap with spin–orbit coupling is HSE06's, less the 0.08 eV that the coupling takes from the gap in r²SCAN on this structure."]}, "run_times": {"this_property": ["HSE06 single point with band energies (14 atoms, 24 k-points, bands at 9 k-points): 60 s on 16 vCPUs (Intel Xeon).", "r²SCAN single point, 2 runs (14 atoms): 21 s (24 k-points) and 51 s (96 k-points) on 4 vCPUs (Intel Xeon).", "r²SCAN single point with band energies, 2 runs (14 atoms, 24 k-points): 13 s (bands at 36 k-points) and 26 s (bands at 85 k-points) on 16 vCPUs (Intel Xeon).", "r²SCAN single point with band energies (14 atoms, 24 k-points, bands at 10 k-points): 32 s on 4 vCPUs (Intel Xeon).", "r²SCAN+SOC single point with band energies (14 atoms, 24 k-points, with a search for the band edges over many further k-points): 2.1 min on 16 vCPUs (Intel Xeon).", "Together these used 68 vCPU-minutes.", "Of these, the runs added for a study of the band edges with spin–orbit coupling (methods run: r²SCAN, r²SCAN+SOC) used 52 vCPU-minutes.", "A calculation may also rest on runs that weren't added for it."]}}